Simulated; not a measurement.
{"formula": "Mg6AgSn5", "space_group": "Cmmm", "property": "optical response and colour of a metal", "method": {"name": "r²SCAN", "program": "dft", "known_error": "In our tests on 21 metals, its reflectance near 633 nm missed the measured one by 4 percentage points in the median, but by 19 to 28 in copper, TiN and AuAl₂, and in an earlier test by 38 in VN."}, "notes": ["The spectrum is that of independent particles, without local fields or spin–orbit coupling. The free electrons' damping isn't calculated, but taken as 0.1 eV. The transitions between bands are smeared by 0.1 eV, and their lifetimes, which would smooth peaks and dips, are left out.", "A reflectance is a flat surface's at normal incidence, and the colour is that of its mirror reflection in daylight. They and ε are means over polarisations. The film is free-standing and has that mean ε, and the sunlight is AM1.5G. The sphere is far smaller than the wavelength, and a value for a range is a mean over photon energy. The dip is the lowest clear local minimum from 390 to 750 nm, and its place is only rough.", "The lowest plasmon is taken as the first energy at which ε₁ rises through zero with an ε₂ under 2, or under 5 if that zero is sharp. The strongest peak of energy loss can lie far higher. Over 8 eV ε₁ often grazes zero, so the plasmon can be many eV wide, and another zero could have counted. Its energy hasn't been tested against measurement.", "The remaining notes are on the crystal's structure and ground state.", "r²SCAN puts grey tin, the reference for Sn, about 0.1 eV per atom too far below white tin, the metal (against the real difference in Mehl et al., arXiv:2010.07168). So a metal's formation energy can be about 0.1 eV too high for each Sn atom, as our fit to measured intermetallics also finds, with a wide scatter. That changes its energy above the hull only where elemental Sn is a competing phase."], "structure": {"cell": {"a": 5.295, "b": 16.117, "c": 6.422}, "sites": [["Mg", "4k", 0, 0, 0.249], ["Mg", "8n", 0, 0.3447, 0.2437], ["Ag", "2b", 0.5, 0, 0], ["Sn", "2c", 0.5, 0, 0.5], ["Sn", "4i", 0, 0.1672, 0], ["Sn", "4j", 0, 0.1805, 0.5]], "relaxed_in": "r²SCAN", "starting_structure": "a calculated one from the Alexandria database"}, "values": {"unscreened_plasma_energy_of_free_electrons_eV": 6.2, "least_unscreened_plasma_energy_over_polarisations_eV": 6.09, "polarisation_of_plasmon_and_onset": "none, as they are those of the mean ε", "lowest_plasmon_eV": 12.67, "interband_onset_eV": null, "reflectance_percent": {"450 nm": 74, "550 nm": 72, "633 nm": 80, "650 nm": 81}, "permittivity_at_633_nm": {"ε1": -22, "ε2": 15}, "dip_in_reflectance": {"wavelength_nm": 500, "reflectance_percent": 70}, "interband_ε2": {"0.5 eV": 178, "0.75 eV": 111, "1 eV": 61, "1.25 eV": 33, "1.5 eV": 21, "2 eV": 14, "3 eV": 11, "5 eV": 2.4}, "plasmonic_quality_−ε1/ε2_at_633_nm": 1.5, "colour_CIELAB": {"L*": 89, "a*": 5, "b*": 0, "C*": 5}, "sunlight_absorbed_by_an_opaque_piece_percent": 18, "daylight_through_a_10_nm_film_percent": 22, "width_of_hyperbolic_range_eV": 0.0, "absorption_of_a_small_sphere_in_water_um2_per_um3": {"400 to 700 nm": 10, "700 to 1350 nm": 1.5}, "mean_interband_ε2_from_800_to_2500_nm": 73}, "ground_state": {"method": "r²SCAN", "program": "dft", "energy_above_hull_meV_per_atom": 141, "magnetic_order": "none"}, "notes_on_the_results": {"notes": ["The free electrons' plasma energy is 6.20 eV (6.2 along a, 6.1 along b and 6.3 along c). With the transitions between bands, the lowest plasmon lies at 12.67 eV, where the mean ε₁ rises through zero and ε₂, with the free electrons' part, is 0.24.", "The mean ε₂ of the transitions between bands is already over 1 at 0.3 eV, the lowest energy that is looked at, so no onset is given. A clear window, in which it stays under 1 just above the plasmon, is looked for only where the plasmon lies under 5 eV.", "The absorption of a small sphere of it in water has no strong, clear peak between 0.5 and 5 eV, but rises to 108 μm² per μm³ by 5 eV. The sphere's plasmon needs ε₁ near −3.5 and a small ε₂."]}, "run_times": {"this_property": ["r²SCAN single point with independent-particle optics (12 atoms, 216 k-points, 108-point k-mesh for the optics, 154 bands, k·p interpolation between the k-points): 1.9 min on 4 vCPUs (AMD EPYC)."]}}